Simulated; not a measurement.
{"formula": "LiPbNpO5", "space_group": "C2/c", "property": "band gap", "method": {"name": "HSE06, without phonons or spin–orbit coupling, but for the values that name the coupling", "program": "dft", "known_error": "In our three tests on gaps that end in an empty f level, HSE06 without spin–orbit coupling lay 0 to 1.1 eV above the measured optical gap."}, "notes": ["The change that spin–orbit coupling makes to the gap is from HSE06 made self-consistent with it.", "Coordinates of k are in the reciprocal axes of the conventional cell."], "values": {"band_gap_eV": 2.89, "gap_type": "indirect", "valence_top_at": "zone-boundary point k = (0.5, 0.5, −0.5)", "conduction_bottom_at": "Γ", "least_direct_gap_eV": 2.95, "least_direct_gap_at": "zone-boundary point k = (0.5, 0.5, −0.5)", "band_gap_with_spin_orbit_eV": 2.58, "gap_type_with_spin_orbit": "direct, or nearly so", "least_direct_gap_with_spin_orbit_eV": 2.58}, "structure": {"cell": {"a": 7.083, "b": 9.531, "c": 8.07, "beta": 115.49}, "sites": [["Li", "4e", 0, 0.0561, 0.25], ["Pb", "4e", 0, 0.4322, 0.25], ["Np", "4c", 0.25, 0.25, 0], ["O", "4e", 0, 0.6747, 0.25], ["O", "8f", 0.0556, 0.1919, 0.0877], ["O", "8f", 0.2471, 0.4439, 0.0957]], "relaxed_in": "r²SCAN", "starting_structure": "a calculated one from the Alexandria database"}, "ground_state": {"method": "r²SCAN", "program": "dft", "energy_above_hull_meV_per_atom": 77, "band_gap_eV": 1.32, "band_gap_with_spin_orbit_eV": 1.08, "magnetic_order": "none"}, "run_times": {"this_property": ["HSE06 single point with band energies, 2 runs (16 atoms): 82 s (18 k-points, bands at 2 k-points) and 4.4 min (63 k-points, bands at 6 k-points) on 16 vCPUs (Intel Xeon).", "HSE06+SOC single point with band energies (16 atoms, 18 k-points, bands at 2 k-points): 6.0 min on 16 vCPUs (Intel Xeon).", "Together these used 3.1 vCPU-hours."]}}